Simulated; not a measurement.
{"material": "amorphous SiO₂/largely crystalline HfO₂ with an oxide layer of 50% In and 50% Ti", "family": "dipole layers between amorphous silica and largely crystalline hafnia", "design": {"dopant": "In", "codopant": "Ti", "share": 50}, "added_cations_1e14_per_cm2": {"In": 3.63, "Ti": 3.63}, "method": "Learned potentials made this structure. NEP89 quenched the two films, and PET-MAD relaxed them, and then, with every mass set to 25 u, melted the middle of the stack at 5000 K, held it at 3200 K for 4.5 ps, cooled it to 1400 K in 9 ps and then to 100 K, and relaxed it. r²SCAN at 500 eV (PAW, Γ point, dipole correction) then relaxed it for up to 12 steps, towards 0.12 eV/Å. Atoms tagged 0 stayed where the potentials put them, and those tagged 2 moved as one body. The undoped stacks' and crystalline oxides' values were calculated beforehand in the DFT code, with the same PAW files. A threshold shift is the vacuum step of a blank, which is the same stack with a layer of HfO₂, less this stack's.", "check_against_measurements": "This method missed its check: for six elements, differences between mean shifts were 0.32 V off, where 0.25 was allowed and predicting no change gives 0.44. That supports a large change's direction, and not its size. The other quantities are unchecked. No measured shift was compared for In. Measured with Ti alone, in other stacks: about +0.25 V for 1 nm of its oxide (Maeng et al., Applied Physics Letters 96, 082905, 2010).", "limits": "There is no silicon channel, gate metal or fixed charge, and the layer was put at the interface by hand. The potentials have no explicit long-range electrostatics. PET-MAD's energies favour large dipoles more than r²SCAN's do, so it probably exaggerates differences between layers. The slab's free faces can set its gap. The melt's height is fixed by an assumed volume for each oxide, which the added thickness mostly repeats.", "note": "This is one small glass. Its step scatters from glass to glass by 0.6 to 1.2 V, depending on the layer, so only the mean of many is a prediction. A state's shares are as the DFT code divides it among the atoms, and another division would give other shares.", "zero_of_the_shifts": "The blank only adds HfO₂ to HfO₂, which should shift nothing, yet its vacuum step lies 0.26 ± 0.05 V from that of the stack with no layer, for an unknown cause. So the zero of these shifts is unsure by about that much, and those from the blank were mostly more negative than the measured ones. This layer's mean shift is negative from the blank and positive from the stack with no layer, so the calculation doesn't show which way it moves a threshold.", "threshold_shift_of_all_cells_V": {"mean": -0.048, "standard_error": 0.059, "cells": 126, "mean_from_the_stack_with_no_layer": 0.223}, "r2SCAN": {"vacuum_step_hafnia_less_silica_eV": -2.067, "slab_gap_eV": 3.117, "highest_filled_state_shares": {"O": 0.94, "Si": 0.02, "Hf": 0.02, "Ti": 0.0, "In": 0.01}, "lowest_empty_state_shares": {"O": 0.21, "Si": 0.0, "Hf": 0.04, "Ti": 0.75, "In": 0.0}, "threshold_shift_V": 0.652, "largest_force_left_eV_per_angstrom": 0.101, "dopants": {"In": {"effective_coordination_number": 4.36, "oxygen_bond_angstrom": 2.106, "share_of_its_oxygens_on_Si": 0.33, "share_of_its_oxygens_on_Hf": 0.47}, "Ti": {"effective_coordination_number": 4.38, "oxygen_bond_angstrom": 1.869, "share_of_its_oxygens_on_Si": 0.2, "share_of_its_oxygens_on_Hf": 0.53}}, "Si_O_Si_bridges": 42, "oxygens_on_one_Si": 12, "O_O_bonds": 0}, "structure_from_the_learned_potentials": {"cell_angstrom": [10.5, 10.5, 29.0], "elements": "O O O O O Si Si O Si Si Si O Si Si O O O Si O Si Si O O Si Si Si O O O O O Si O O O O O O O O Si O O O Si O O O O O O O O Si O O O Si Si O Si Si Si O Si O Si O O O O O Hf O O O Hf O Hf O O O O O O O Hf O O O Hf Hf O O O O Hf O O O O O O Hf Hf O Hf O Hf O O Hf O O Hf Hf O O Hf O Hf O Hf O Hf O Hf O O Hf O Hf O O Hf O O O O O O O Hf Hf O O Ti O In O O In O O O O O O O O Ti O Ti Ti In In", "tags": "1010110000001111001011010011000100110011101000010101110010110100101101102112222212121122122122212121111111122221112221122112111222121212212112111111111111111111111111", "positions_angstrom": [[9.547, 7.607, 10.551], [6.463, 9.793, 5.425], [8.541, 6.024, 12.646], [7.145, 3.904, 5.806], [7.298, 3.484, 11.522], [9.176, 0.95, 9.131], [5.062, 9.721, 6.263], [4.737, 3.018, 6.349], [2.286, 0.317, 6.343], [1.471, 7.931, 7.612], [6.609, 5.971, 8.698], [3.157, 4.156, 8.079], [2.068, 6.042, 11.811], [9.464, 6.192, 11.351], [1.597, 8.133, 9.228], [2.604, 5.436, 13.197], [5.326, 6.929, 8.324], [5.747, 4.28, 6.541], [2.718, 7.481, 11.595], [3.699, 2.698, 7.539], [9.994, 9.083, 11.124], [4.858, 3.846, 10.656], [3.79, 0.089, 5.707], [2.619, 5.843, 14.781], [8.681, 3.822, 6.374], [6.807, 9.943, 8.692], [9.448, 10.175, 10.08], [1.067, 9.439, 11.302], [4.597, 8.189, 6.153], [6.177, 4.528, 8.092], [0.676, 4.201, 8.718], [4.198, 2.43, 10.275], [8.748, 3.639, 7.994], [8.982, 10.395, 5.486], [0.459, 6.068, 12.099], [6.628, 5.79, 10.321], [1.889, 9.407, 7.054], [8.011, 6.479, 7.978], [9.643, 2.3, 9.938], [7.576, 0.894, 8.882], [2.157, 4.091, 9.376], [4.516, 2.015, 8.758], [3.588, 4.742, 15.408], [9.978, 0.842, 7.702], [9.97, 1.032, 6.086], [5.452, 10.163, 7.802], [8.366, 7.775, 5.663], [2.567, 2.74, 10.224], [2.732, 6.909, 7.36], [8.945, 6.146, 15.784], [0.962, 0.732, 5.479], [1.455, 3.182, 16.665], [5.247, 9.793, 12.783], [2.306, 8.685, 10.595], [9.45, 2.54, 5.727], [2.49, 1.681, 7.216], [5.574, 5.014, 12.823], [7.912, 9.303, 6.004], [5.017, 10.136, 11.218], [6.247, 9.596, 10.206], [9.066, 6.73, 6.718], [6.134, 4.58, 11.344], [4.341, 6.862, 7.014], [4.889, 5.607, 6.109], [8.679, 0.568, 16.246], [9.337, 5.275, 6.036], [9.707, 3.794, 9.276], [3.647, 9.566, 10.5], [0.046, 7.358, 7.048], [2.336, 5.284, 10.432], [9.327, 4.972, 10.296], [7.828, 9.237, 7.638], [9.637, 9.406, 22.035], [9.319, 2.251, 19.687], [9.638, 4.317, 18.02], [0.25, 0.657, 21.755], [6.968, 7.656, 23.126], [5.817, 2.406, 23.565], [4.378, 2.404, 22.046], [3.009, 9.398, 23.508], [8.859, 10.446, 17.774], [0.565, 5.907, 23.571], [1.581, 2.654, 19.465], [5.818, 5.91, 23.565], [7.921, 0.717, 13.018], [6.223, 0.552, 18.154], [6.969, 4.157, 23.131], [3.008, 5.901, 23.519], [9.39, 9.406, 19.946], [0.25, 4.155, 21.758], [9.634, 2.407, 22.038], [0.197, 9.389, 18.339], [2.972, 0.655, 21.56], [5.497, 4.154, 21.749], [3.008, 2.397, 23.524], [7.136, 3.311, 14.513], [9.636, 5.907, 22.034], [3.71, 1.258, 17.787], [0.565, 2.404, 23.575], [9.706, 7.643, 17.996], [1.063, 5.807, 15.347], [4.181, 9.479, 19.605], [1.633, 9.382, 19.77], [2.77, 4.286, 19.462], [8.118, 4.144, 19.402], [6.017, 5.783, 15.909], [2.862, 7.698, 19.317], [5.499, 7.653, 21.74], [4.38, 5.903, 22.045], [2.975, 7.642, 21.559], [8.256, 2.41, 23.503], [8.2, 7.525, 19.417], [4.093, 2.407, 19.984], [9.297, 5.88, 19.999], [1.717, 7.652, 23.144], [1.715, 4.152, 23.151], [8.225, 4.156, 21.546], [7.262, 0.344, 15.516], [5.414, 4.232, 14.607], [8.225, 0.661, 21.546], [6.966, 0.657, 23.128], [4.093, 5.954, 19.902], [2.594, 0.824, 19.407], [8.256, 9.407, 23.496], [0.06, 2.515, 17.866], [2.768, 10.353, 15.315], [7.848, 0.576, 19.502], [2.972, 4.144, 21.567], [0.566, 9.404, 23.572], [4.382, 9.403, 22.037], [6.841, 2.372, 19.822], [1.717, 0.652, 23.146], [9.638, 10.133, 15.294], [0.253, 7.657, 21.75], [8.22, 2.669, 13.047], [5.817, 9.406, 23.558], [8.257, 5.91, 23.498], [6.858, 9.173, 19.611], [8.227, 7.654, 21.543], [1.052, 0.664, 17.958], [4.331, 7.564, 17.896], [5.495, 0.656, 21.744], [5.387, 2.425, 18.421], [5.472, 5.763, 18.036], [7.358, 8.297, 14.577], [4.777, 1.266, 11.218], [5.56, 9.246, 18.247], [4.156, 4.152, 18.029], [9.89, 5.31, 14.084], [1.73, 5.932, 18.805], [6.931, 7.667, 17.576], [0.176, 5.954, 17.278], [4.624, 2.213, 14.961], [9.95, 3.392, 13.499], [3.134, 7.378, 15.012], [6.662, 3.975, 17.888], [4.972, 9.456, 16.359], [1.881, 8.402, 17.454], [9.421, 9.059, 12.627], [6.854, 5.915, 19.475], [3.196, 8.81, 16.125], [9.204, 2.056, 16.456], [8.416, 9.738, 13.943], [7.39, 7.059, 15.84], [2.814, 1.888, 15.964], [5.354, 0.238, 14.618]]}, "structure_after_r2SCAN": {"cell_angstrom": [10.5, 10.5, 29.0], "elements": "O O O O O Si Si O Si Si Si O Si Si O O O Si O Si Si O O Si Si Si O O O O O Si O O O O O O O O Si O O O Si O O O O O O O O Si O O O Si Si O Si Si Si O Si O Si O O O O O Hf O O O Hf O Hf O O O O O O O Hf O O O Hf Hf O O O O Hf O O O O O O Hf Hf O Hf O Hf O O Hf O O Hf Hf O O Hf O Hf O Hf O Hf O Hf O O Hf O Hf O O Hf O O O O O O O Hf Hf O O Ti O In O O In O O O O O O O O Ti O Ti Ti In In", "tags": "1010110000001111001011010011000100110011101000010101110010110100101101102112222212121122122122212121111111122221112221122112111222121212212112111111111111111111111111", "positions_angstrom": [[9.602, 7.606, 10.416], [6.463, 9.793, 5.425], [8.579, 6.051, 12.558], [7.145, 3.904, 5.806], [7.321, 3.464, 11.4], [9.165, 0.958, 9.116], [5.062, 9.721, 6.263], [4.737, 3.018, 6.349], [2.286, 0.317, 6.343], [1.471, 7.931, 7.612], [6.609, 5.971, 8.698], [3.157, 4.156, 8.079], [2.108, 6.074, 11.708], [9.497, 6.221, 11.263], [1.597, 8.136, 9.221], [2.666, 5.367, 13.03], [5.326, 6.929, 8.324], [5.747, 4.28, 6.541], [2.742, 7.531, 11.575], [3.699, 2.698, 7.539], [10.044, 9.065, 11.026], [4.859, 3.854, 10.65], [3.79, 0.089, 5.707], [2.706, 5.785, 14.602], [8.681, 3.822, 6.374], [6.807, 9.943, 8.692], [9.442, 10.177, 10.049], [1.094, 9.493, 11.244], [4.597, 8.189, 6.153], [6.177, 4.528, 8.092], [0.676, 4.201, 8.718], [4.197, 2.441, 10.271], [8.748, 3.639, 7.994], [8.982, 10.395, 5.486], [0.5, 6.093, 11.997], [6.639, 5.808, 10.311], [1.889, 9.407, 7.054], [8.011, 6.479, 7.978], [9.642, 2.299, 9.94], [7.565, 0.905, 8.879], [2.16, 4.107, 9.36], [4.516, 2.015, 8.758], [3.688, 4.71, 15.243], [9.978, 0.842, 7.702], [9.97, 1.032, 6.086], [5.452, 10.163, 7.802], [8.366, 7.775, 5.663], [2.567, 2.775, 10.241], [2.732, 6.909, 7.36], [9.016, 6.136, 15.577], [0.962, 0.732, 5.479], [1.562, 3.175, 16.482], [5.262, 9.734, 12.699], [2.328, 8.716, 10.557], [9.45, 2.54, 5.727], [2.49, 1.681, 7.216], [5.65, 5.023, 12.773], [7.912, 9.303, 6.004], [5.023, 10.135, 11.159], [6.266, 9.582, 10.192], [9.066, 6.73, 6.718], [6.164, 4.572, 11.291], [4.341, 6.862, 7.014], [4.889, 5.607, 6.109], [8.768, 0.536, 16.011], [9.337, 5.275, 6.036], [9.71, 3.789, 9.264], [3.663, 9.591, 10.411], [0.046, 7.358, 7.048], [2.386, 5.365, 10.314], [9.319, 4.984, 10.245], [7.828, 9.237, 7.638], [9.705, 9.358, 21.772], [9.387, 2.209, 19.432], [9.69, 4.267, 17.762], [0.318, 0.608, 21.493], [7.036, 7.607, 22.863], [5.885, 2.357, 23.302], [4.446, 2.356, 21.783], [3.077, 9.349, 23.245], [8.931, 10.438, 17.544], [0.633, 5.858, 23.308], [1.641, 2.602, 19.236], [5.886, 5.861, 23.302], [8.027, 0.658, 12.791], [6.291, 0.49, 17.92], [7.037, 4.108, 22.868], [3.076, 5.852, 23.256], [9.467, 9.362, 19.687], [0.318, 4.106, 21.496], [9.702, 2.358, 21.775], [0.271, 9.356, 18.081], [3.04, 0.606, 21.297], [5.566, 4.106, 21.486], [3.077, 2.348, 23.261], [7.276, 3.279, 14.328], [9.704, 5.858, 21.771], [3.77, 1.189, 17.551], [0.633, 2.355, 23.312], [9.771, 7.621, 17.741], [1.152, 5.755, 15.165], [4.249, 9.414, 19.376], [1.694, 9.328, 19.522], [2.836, 4.222, 19.203], [8.177, 4.099, 19.137], [6.107, 5.764, 15.738], [2.926, 7.649, 19.069], [5.567, 7.604, 21.477], [4.448, 5.854, 21.782], [3.043, 7.594, 21.297], [8.324, 2.361, 23.24], [8.273, 7.493, 19.163], [4.163, 2.351, 19.724], [9.371, 5.843, 19.728], [1.785, 7.603, 22.882], [1.784, 4.103, 22.888], [8.293, 4.108, 21.283], [7.34, 0.355, 15.308], [5.543, 4.172, 14.508], [8.293, 0.612, 21.283], [7.034, 0.608, 22.866], [4.158, 5.896, 19.647], [2.655, 0.777, 19.164], [8.324, 9.358, 23.233], [0.135, 2.476, 17.622], [2.892, 10.319, 15.067], [7.91, 0.537, 19.256], [3.041, 4.095, 21.304], [0.634, 9.355, 23.309], [4.45, 9.354, 21.774], [6.904, 2.336, 19.56], [1.786, 0.604, 22.884], [9.695, 10.039, 15.1], [0.321, 7.608, 21.488], [8.322, 2.618, 12.845], [5.886, 9.358, 23.296], [8.325, 5.861, 23.235], [6.931, 9.135, 19.4], [8.295, 7.605, 21.281], [1.128, 0.626, 17.705], [4.404, 7.511, 17.662], [5.564, 0.608, 21.481], [5.456, 2.36, 18.156], [5.528, 5.706, 17.806], [7.344, 8.293, 14.389], [4.769, 1.264, 11.211], [5.636, 9.183, 18.027], [4.229, 4.09, 17.79], [9.966, 5.253, 13.912], [1.801, 5.882, 18.566], [7.008, 7.666, 17.361], [0.24, 5.92, 17.067], [4.746, 2.186, 14.876], [10.055, 3.365, 13.247], [3.225, 7.323, 14.801], [6.728, 3.918, 17.621], [5.048, 9.401, 16.166], [1.96, 8.362, 17.207], [9.485, 8.929, 12.528], [6.927, 5.868, 19.214], [3.274, 8.764, 15.892], [9.353, 2.006, 16.16], [8.452, 9.688, 13.751], [7.464, 7.049, 15.632], [2.868, 1.842, 15.742], [5.418, 0.209, 14.486]]}, "run_times": ["melt and quench of 2 cells with the learned potential PET-MAD, 64 runs (166 atoms): 2,006 to 6,057 s each on 4 vCPUs (AMD EPYC, Intel Xeon).", "r²SCAN relaxation, 127 runs (166 atoms): 87 to 971 s each on 16 vCPUs (AMD EPYC, Intel Xeon).", "HSE06 single point, 4 runs (166 atoms): 554 to 1,938 s each on 16 vCPUs (AMD EPYC, Intel Xeon)."]}